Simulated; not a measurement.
{"formula": "Pb2ZrTiO6", "space_group": "Cm", "property": "electronic permittivity and Born charges", "method": {"name": "HSE06 perturbation theory, with the ions held, on the structure from r²SCAN", "program": "dft", "known_error": "In our tests of HSE06 on 19 crystals without moments, the electronic permittivity was typically 2% from the measured one, and at worst 35% too low."}, "notes": ["The indices and the reflectance, at normal incidence, hold well below the gap and above the vibrations, and the polarisability is by Clausius and Mossotti's relation. A single permittivity is a mean over directions, and the single index and the reflectance follow from the mean electronic permittivity. The principal indices are listed lowest first, and the birefringence is their spread.", "Tensors have x along a and y in the plane of a and b, and a Born tensor is that of the atom at its site's listed position, with a row for each direction of the field. An element's sites are numbered in the structure's order.", "The structure's stability wasn't tested in HSE06.", "The values leave out spin–orbit coupling.", "The remaining notes are on the crystal's structure and ground state.", "In a wide-gap oxide of Ti, V, Nb, Ta, Mo or W, the gap in r²SCAN is typically 0 to 15% below the measured edge of absorption, by our tests.", "With spin–orbit coupling a gap in r²SCAN is usually too narrow, so it needn't be nearer the real one than the gap without."], "caution": "The crystal's structure or ground state is in some doubt; see the notes after the results.", "values": {"electronic_permittivity": 5.4, "refractive_index": 2.32, "principal_refractive_indices": [2.251, 2.346, 2.37], "birefringence": 0.119, "reflectance_below_the_gap": 0.159, "electronic_polarisability_Å3_per_formula_unit": 19.6, "electronic_permittivity_tensor": [[5.08, 0, 0.08], [0, 5.62, 0], [0.08, 0, 5.49]], "born_charges_e": [{"site": "Pb1", "mean": 3.48, "tensor": [[3.29, 0, 0.19], [0, 3.53, 0], [0, 0, 3.61]]}, {"site": "Pb2", "mean": 3.47, "tensor": [[3.27, 0, -0.15], [0, 3.45, 0], [0.02, 0, 3.71]]}, {"site": "Zr", "mean": 5.86, "tensor": [[5.72, 0, 0.18], [0, 6.03, 0], [0.13, 0, 5.82]]}, {"site": "Ti", "mean": 5.26, "tensor": [[4.29, 0, 0.19], [0, 6.1, 0], [0.29, 0, 5.39]]}, {"site": "O1", "mean": -3.04, "tensor": [[-2.58, 0, 0.11], [0, -1.97, 0], [0.07, 0, -4.56]]}, {"site": "O2", "mean": -3.02, "tensor": [[-2.56, 0, -0.47], [0, -1.92, 0], [-0.43, 0, -4.58]]}, {"site": "O3", "mean": -2.91, "tensor": [[-2.54, 0.92, -0.02], [1.21, -4.04, 0.23], [-0.06, 0.25, -2.16]]}, {"site": "O4", "mean": -3.09, "tensor": [[-3.18, 1.19, -0.01], [1.16, -3.57, 0.19], [0.02, 0.18, -2.53]]}]}, "measured": ["Measured on PbZr0.5Ti0.5O3 (perovskite, P4mm): electronic permittivity 5.64 (film, spectroscopic ellipsometry).", "Measured on PbZr0.5Ti0.5O3 (alloy, P4mm): refractive index 2.54 (film, ellipsometry at 633 nm)."], "structure": {"cell": {"a": 5.962, "b": 5.804, "c": 7.983, "beta": 90.44}, "sites": [["Pb", "2a", 0, 0, 0], ["Pb", "2a", 0.001, 0, 0.5207], ["Zr", "2a", 0.4454, 0, 0.2727], ["Ti", "2a", 0.4693, 0, 0.7731], ["O", "2a", 0.3984, 0, 0.0136], ["O", "2a", 0.4001, 0, 0.5399], ["O", "4b", 0.1559, 0.2506, 0.7797], ["O", "4b", 0.1641, 0.2363, 0.2844]], "relaxed_in": "r²SCAN", "starting_structure": "a calculated one from the Alexandria database"}, "ground_state": {"method": "r²SCAN", "program": "dft", "energy_above_hull_meV_per_atom": 29, "magnetic_order": "none"}, "notes_on_the_results": {"notes": ["The field's first k-mesh was too coarse, so HSE06's response is from a finer one.", "The remaining notes are on the crystal's structure and ground state.", "Another structure of this formula, one from the Materials Project in space group P4mm, lies 8 meV per atom below the crystal."]}, "run_times": {"this_property": ["HSE06 single point (10 atoms, 16 k-points): 10 s on 16 vCPUs (AMD EPYC).", "HSE06 DFPT permittivity and Born charges with their ground state, 2 runs (10 atoms): 3.4 min (16 k-points) and 5.7 min (64 k-points) on 16 vCPUs (AMD EPYC).", "Together these used 2.5 vCPU-hours."]}}